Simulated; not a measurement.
{"formula": "LaHfNi10", "space_group": "Pmmm", "property": "orbital make-up of the electronic states", "method": {"name": "r²SCAN, with Löwdin's projections of the states", "program": "our DFT code", "known_error": "In our tests on 61 crystals, our DFT code and VASP agreed within 0.05 eV on a centre and 1 point on a share nine times in ten, but another choice of orbitals often changes a share by 10 to 60% of itself, and typically moves a centre by 0.1 eV, or by 0.3 for an early metal's d and 0.7 for a metal's p."}, "notes": ["Our DFT code projects the states on free atoms' orbitals, made orthogonal by Löwdin's method, and our own script averages over energy, so counts and shares are approximate.", "A shell's centre is the mean energy of the middle 80% of its filled states, over all its element's atoms, and its marks are the means around their 10% and 90% points. Its count includes its share of the bonds, so a formally empty shell has one too.", "Energies are from the Fermi level, and states are counted down to −12 eV, or −17 for La 5d and Hf 5d. A shell may have gaps between its marks, so its centre is a mean and needn't be a level. Weight in a distant band can pull a mark far out, and the centre too.", "Densities of states are of both spins, and are converged to about 5%, except beside narrow peaks and in dips. Those at the Fermi level are averaged over about 0.1 eV, so beside a steep edge they take in its tail.", "The rest of the states lies in shells that aren't named, such as most elements' outer s, or in no orbital, as between the atoms. Most metals' empty p shells aren't projected on, so their neighbours' counts and shares take in part of that weight.", "The d shell of La is wide enough to take in part of the neighbours' states, so its weight in the filled states and at the Fermi level can be too high.", "The f shell of La is empty in the free atom, so its count is mixed in from other states, and its weight in the filled states and at the Fermi level depends much on the projection.", "These states are calculated without spin–orbit coupling, which would split Hf 5d.", "The remaining notes are on the crystal's structure and ground state.", "r²SCAN can give a metal moments that are too large, or that the real one lacks, and can choose the wrong order."], "values": {"filled_shells": {"La 5d": {"electrons_per_atom": 2.6, "centre_eV": -2.86, "lower_mark_eV": -5.2, "upper_mark_eV": -0.9}, "La 4f": {"electrons_per_atom": 0.3, "centre_eV": -1.85, "lower_mark_eV": -3.7, "upper_mark_eV": -0.5}, "Hf 5d": {"electrons_per_atom": 3.0, "centre_eV": -3.01, "lower_mark_eV": -5.2, "upper_mark_eV": -0.8}, "Ni 3d": {"electrons_per_atom": 8.8, "centre_eV": -2.04, "lower_mark_eV": -3.8, "upper_mark_eV": -0.6}}, "states_at_the_fermi_level_per_eV_per_atom": 0.71, "mean_states_per_eV_per_atom_in_ranges_from_the_fermi_level": {"−1.5 to 0 eV": 2.02, "−0.3 to 0 eV": 0.8, "0 to 0.3 eV": 0.71, "0 to 1.5 eV": 0.63}, "shares_at_the_fermi_level_percent": {"Ni 3d": 78, "Hf 5d": 5, "La 5d": 3, "La 4f": 1, "the rest": 13}, "states_at_the_fermi_level_per_eV_per_atom_of_its_element": {"La 5d": 0.28, "La 4f": 0.052, "Hf 5d": 0.4, "Ni 3d": 0.67}}, "structure": {"cell": {"a": 3.924, "b": 4.803, "c": 8.388}, "sites": [["La", "1a", 0, 0, 0], ["Hf", "1g", 0, 0.5, 0.5], ["Ni", "1d", 0.5, 0, 0.5], ["Ni", "1f", 0.5, 0.5, 0], ["Ni", "2q", 0, 0, 0.3436], ["Ni", "2r", 0, 0.5, 0.1827], ["Ni", "4v", 0.5, 0.2578, 0.2637]], "relaxed_in": "r²SCAN", "starting_structure": "a calculated one, made by putting other elements into a structure from the Materials Project or the Crystallography Open Database and relaxing it with the learned potential PET-OMat"}, "ground_state": {"method": "r²SCAN", "program": "our DFT code", "energy_above_hull_meV_per_atom": 38, "magnetic_order": "ferromagnetic"}, "notes_on_the_results": {"notes": ["Within 1.5 eV of the Fermi level the density of states, per eV and atom and averaged over about 0.1 eV, is highest (2.96) at −1.00 eV. Within 1.5 eV of the Fermi level it is lowest (0.44) at +0.70 eV."]}, "run_times": {"this_property": ["Our DFT code, r²SCAN single point with density of states (12 atoms, 360 k-points, 1,904-point k-mesh for the density of states, spin-polarised): 3.1 min on 16 vCPUs (Intel Xeon)."]}}